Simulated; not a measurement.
{"formula": "PbSn2Cl6", "space_group": "P2_1/c", "property": "Mössbauer parameters", "of": {"nucleus": "119Sn"}, "method": {"name": "r²SCAN+rVV10", "program": "dft", "known_error": "In our tests its isomer shifts missed 27 measured ones by 0.12 mm/s on average, and its splittings were typically a quarter off, and too large for tin(II)."}, "notes": ["The parameters are for atoms at rest. Velocities are for the γ ray of 23.87 keV. The splitting has the sign of eQVzz, for the excited level's tabulated quadrupole moment Q of −132 mb (Stone, IAEA, INDC(NDS)-0833, 2021).", "The isomer shift is against CaSnO₃ or SnO₂, from the density at the nucleus by a straight line that is fitted to the measured shifts of 27 sites. How well it ranks similar crystals hasn't been tested.", "Spin–orbit coupling is left out, which can move the gradients at and beside Pb and Sn. In our tests it moved some heavy elements' by next to nothing, and Bi's in Bi₂Se₃ by over half.", "The remaining notes are on the crystal's structure and ground state.", "Without spin–orbit coupling, the gap in r²SCAN+rVV10 of a halide of Tl or Pb is typically about 10% too narrow.", "With spin–orbit coupling a gap in r²SCAN+rVV10 is usually too narrow, so it needn't be nearer the real one than the gap without."], "caution": "The crystal's structure or ground state is in some doubt; see the notes after the results.", "structure": {"cell": {"a": 7.641, "b": 4.846, "c": 15.166, "beta": 119.6}, "sites": [["Pb", "2a", 0, 0, 0], ["Sn", "4e", 0.3283, 0.0994, 0.8325], ["Cl", "4e", 0.0943, 0.7684, 0.3567], ["Cl", "4e", 0.2919, 0.754, 0.6884], ["Cl", "4e", 0.383, 0.245, 0.0449]], "relaxed_in": "r²SCAN+rVV10", "starting_structure": "a calculated one from the Alexandria database"}, "values": {"sites": {"Sn": {"isomer_shift_mm_per_s": 4.02, "quadrupole_splitting_mm_per_s": 0.75, "Vzz_1e21_V_per_m2": -9.02, "asymmetry": 0.11, "Vzz_axis": "at 45° to its shortest bond (to Cl)"}}}, "ground_state": {"method": "r²SCAN+rVV10", "program": "dft", "energy_above_hull_meV_per_atom": 32, "magnetic_order": "none"}, "notes_on_the_results": {"notes": ["By Löwdin's projections, Sn's valence shell holds 1.92 s and 1.35 p electrons, of which the p orbital along the axis of Vzz holds 0.51 electrons, and the two across it 0.42 each on average. These counts move charge from anions to cations, so they compare only between sites with like neighbours, and to about 0.03 electron. In our tests an imbalance of under 0.2 electron followed the gradient poorly. In a few test crystals an s electron was worth about +3.6 mm/s of shift, and a p electron −0.4.", "The remaining notes are on the crystal's structure and ground state.", "The crystal's relaxation moved far from the starting structure."]}, "run_times": {"this_property": ["r²SCAN+rVV10 single point with electric field gradients (18 atoms, 80 k-points): 10 s on 16 vCPUs (AMD EPYC).", "r²SCAN+rVV10 single point (18 atoms, 80 k-points): 8 s on 16 vCPUs (AMD EPYC).", "Together these used 4.8 vCPU-minutes."]}}